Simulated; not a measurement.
{"reaction": "Si(OiPr)4 + H2O → Si(OH)(OiPr)3 + iPrOH", "what": "Exchange of OiPr in tetraisopropoxysilane with H2O, in the gas", "ligands": {"OiPr": "isopropoxo", "OH": "hydroxo"}, "about": "Each species is calculated as one uncharged molecule in vacuum, in its lowest form found, whatever its form in a real solid, liquid or vapour. Molecules are chosen to fill series, and some have never been made.", "series": ["Exchange of OiPr in M(OiPr)4 with H2O, in the gas", "Exchange of X in SiX4 with H2O, in the gas", "Exchange of OiPr in Si(OiPr)4 with a co-reactant, in the gas"], "method": {"program": "The DFT code, in Gaussian basis sets, with all electrons and scalar relativity (X2C).", "structures": "Shapes, conformers and spins were searched with the learned potential OrbMol-v2. The lowest few of each spin were then relaxed in PBE0-D3(BJ), which also gave the harmonic vibrations. That used x2c-TZVPPall on C and H, and the energies' basis on other atoms.", "energies": "Single points on those structures, each with a search for lower electronic states, in x2c-TZVPPall (quadruple zeta from K on) with added diffuse functions, and with no counterpoise correction. Open shells are unrestricted, and so is a singlet where that lowers it. Each species has the spin that is lowest in ωB97M-V, which is the main method. ωB97M(2) is a double hybrid.", "CCSD(T)": "On restricted Hartree–Fock orbitals, in x2c-TZVPPall, plus MP2's change on going to x2c-QZVPPall with added diffuse functions. Hf to Hg instead have cc-pwCVTZ-PP and cc-pwCVQZ-PP, with core potentials. The valence is correlated, with any shells just under it, and the rest is frozen. It isn't extrapolated to a complete basis.", "thermal_terms": "An ideal gas at 1 bar, of rigid rotors with PBE0-D3(BJ)'s unscaled harmonic vibrations. The entropy of modes under about 100 cm⁻¹ is damped by Grimme's formula. Only one conformer counts, so entropies and free energies of floppy molecules are rough. All the methods share these terms, and the spin–orbit shift.", "charges_and_bond_orders": "Intrinsic charges and spin populations come from the DFT code's own form of intrinsic atomic orbitals, and bond orders are Wiberg–Mayer indices in similar orbitals.", "spin_orbit_coupling": "Only degenerate radicals' first-order lowering is counted, from their PBE0 orbitals, or for a free atom from the DFT code's built-in PBE atom."}, "check_against_measurements": "This reaction counts as unchecked, as the check had too few cases like it. On 30 measured exchange enthalpies (nearly all the mean, per ligand, of replacing all of a centre's halides, methyls or hydrides with HF or water), ωB97M-V is off by a mean of 5 kJ/mol (11%), and passes the marks that were set beforehand.", "check_of_the_search": "Of 139 random reactions that were searched again, with 2.5 times the effort and other random starts, 0 of 263 species and 2 of 32 saddles came out over 4 kJ/mol lower. The largest fall in a barrier was 41 kJ/mol (13%). The reaction enthalpies moved by a mean of 0.1 kJ/mol (0.04%). That leaves out 1 whose repeat hadn't ended.", "products_less_reactants": {"enthalpy_at_298_K_kJ_per_mol": {"ωB97M-V": 9.7, "PBE0-D3(BJ)": 8.1, "r²SCAN-D4": 6.9, "ωB97M(2)": 9.5, "CCSD(T)": 10.7}, "agreement": "The 5 values agree on its sign. They span 4 kJ/mol, or 39% of ωB97M-V's.", "its_parts_kJ_per_mol": {"ωB97M-V electronic energy": 8.9, "spin–orbit shift": 0.0, "PBE0-D3(BJ) zero-point energy": 4.8, "heating to 298 K": -4.0}, "PBE0-D3(BJ)_entropy_at_298_K_J_per_mol_K": 51, "ωB97M-V_Gibbs_energy_at_1_bar_kJ_per_mol": {"298 K": -6, "500 K": -18, "700 K": -32}, "D3(BJ)_dispersion's_part_of_PBE0's_value_kJ_per_mol": 11.3}, "barrier": {"path": "One step, in the reactant's spin, in which one molecule of the co-reactant binds to the centre, and passes a hydrogen to the leaving ligand's donor atom. No other mechanism was searched, and one may be faster. Any complex of the two reactants isn't calculated here. Where a Lewis acid meets a base such as NH3 or H2O, the barrier from their complex can be higher by 100 kJ/mol or more.", "search": "It's the lowest found in 48 tries with the learned potential OrbMol-v2, refined in PBE0-D3(BJ). Only the potential's own saddle, which lies close by, was followed downhill to both sides.", "check_against_measurements": "This kind of step is unchecked, as the check had no such case. A check on 9 measured activation energies (of β-hydride elimination from alkyls of B, Al and Ga, and of the decay of SiH4, Si2H6 and GeH4) missed its marks, as only 5 gave a saddle in PBE0. With ωB97M-V added for such saddles, 9 of the same cases give one, and ωB97M-V is off by a mean of 10 kJ/mol (6.3%), and most on Si2H6, whose saddle lies under its products. Its changes between like molecules are 83% off, and too few are clear for a verdict.", "from_the_separate_reactants_to_the_saddle_without_tunnelling": {"enthalpy_at_298_K_kJ_per_mol": {"ωB97M-V": 86.8, "PBE0-D3(BJ)": 83.5, "r²SCAN-D4": 79.6, "ωB97M(2)": 93.1}, "agreement": "The 4 values agree on its sign. They span 14 kJ/mol, or 16% of ωB97M-V's.", "its_parts_kJ_per_mol": {"ωB97M-V electronic energy": 90.5, "spin–orbit shift": 0.0, "PBE0-D3(BJ) zero-point energy": 4.1, "heating to 298 K": -7.8}, "PBE0-D3(BJ)_entropy_at_298_K_J_per_mol_K": -173, "ωB97M-V_Gibbs_energy_at_1_bar_kJ_per_mol": {"298 K": 138, "500 K": 172, "700 K": 206}, "D3(BJ)_dispersion's_part_of_PBE0's_value_kJ_per_mol": -16.9}, "saddle_in_PBE0-D3(BJ)": {"imaginary_wavenumber_cm⁻¹": 847, "breaking": [{"bond": "O–H", "length_Å": 1.303, "order": 0.33}, {"bond": "Si–O", "length_Å": 1.805, "order": 0.5}], "forming": [{"bond": "O–H", "length_Å": 1.118, "order": 0.49}, {"bond": "Si–O", "length_Å": 1.888, "order": 0.45}], "moving_hydrogen's_intrinsic_charge_e": 0.39, "centre's_intrinsic_charge_e": 1.74, "atoms_Å": "Si 0.000 0.000 0.000; C -0.304 -3.387 0.000; C -1.118 -2.407 0.820; C -2.548 -2.867 1.005; O -1.163 -1.147 0.174; H -0.272 -4.364 0.486; H 0.719 -3.029 -0.123; H -0.746 -3.508 -0.992; H -0.645 -2.287 1.798; H -2.580 -3.829 1.522; H -3.112 -2.142 1.594; H -3.040 -2.978 0.036; C -1.714 1.270 -3.290; C -1.877 0.544 -1.970; C -3.223 0.840 -1.335; O -0.835 0.942 -1.106; H -0.760 1.022 -3.758; H -1.744 2.350 -3.130; H -2.515 1.001 -3.982; H -1.819 -0.537 -2.147; H -3.318 1.911 -1.136; H -3.323 0.296 -0.396; H -4.040 0.542 -1.996; C 1.255 -1.218 -3.027; C 1.689 -0.043 -2.175; C 3.173 0.230 -2.295; O 1.407 -0.304 -0.811; H 1.470 -1.033 -4.081; H 1.785 -2.123 -2.720; H 0.184 -1.400 -2.923; H 1.134 0.848 -2.483; H 3.747 -0.644 -1.978; H 3.440 0.461 -3.328; H 3.458 1.076 -1.668; C -0.371 3.532 2.127; C -0.995 2.316 1.485; C -1.998 1.617 2.376; O 0.059 1.411 1.124; H 0.134 3.264 3.058; H 0.357 3.990 1.456; H -1.140 4.270 2.359; H -1.463 2.586 0.538; H -2.828 2.287 2.605; H -1.534 1.315 3.318; H -2.397 0.729 1.885; O 0.912 -0.555 1.557; H 0.581 0.683 1.794; H 1.835 -0.700 1.346"}}, "rates": {"method": "Transition-state theory for this one path, with no tunnelling or recrossing, for a free precursor molecule in 100 Pa of the co-reactant. It's capped where the step or its reverse would outrun the collisions of hard spheres 5 Å across. Where the two bind by over about 90 kJ/mol, most of the precursor can be held as their complex, and reacts more slowly than this. It's the forward rate alone, in the high-pressure limit, so a small molecule at a reactor's pressure can be far slower, and a surface far faster. The rates aren't checked against measurements, and an error of 10 kJ/mol changes one 8-fold at 300 °C. The methods share their entropies, whose error can be tenfold too, and isn't in the spread.", "200 °C": {"log10_of_the_rate_per_s": {"ωB97M-V": -8.5, "PBE0-D3(BJ)": -8.2, "r²SCAN-D4": -7.7, "ωB97M(2)": -9.2}, "spread_across_methods_in_powers_of_ten": 1.5, "in_ωB97M-V": {"set_by": "the saddle", "ΔH_kJ_per_mol": 87, "log10_of_the_prefactor_of_exp(−ΔH/RT)_per_s": 1.0}}, "300 °C": {"log10_of_the_rate_per_s": {"ωB97M-V": -6.7, "PBE0-D3(BJ)": -6.4, "r²SCAN-D4": -6.1, "ωB97M(2)": -7.3}, "spread_across_methods_in_powers_of_ten": 1.2, "in_ωB97M-V": {"set_by": "the saddle", "ΔH_kJ_per_mol": 87, "log10_of_the_prefactor_of_exp(−ΔH/RT)_per_s": 1.2}}, "400 °C": {"log10_of_the_rate_per_s": {"ωB97M-V": -5.5, "PBE0-D3(BJ)": -5.2, "r²SCAN-D4": -4.9, "ωB97M(2)": -5.9}, "spread_across_methods_in_powers_of_ten": 1.1, "in_ωB97M-V": {"set_by": "the saddle", "ΔH_kJ_per_mol": 88, "log10_of_the_prefactor_of_exp(−ΔH/RT)_per_s": 1.3}}}, "species": [{"species": "Si(OiPr)4", "name": "tetraisopropoxysilane", "formula": "C12H28O4Si", "spin": "singlet", "starts_relaxed": {"by the learned potential": 48, "by DFT, until clearly higher": 2}, "in_PBE0-D3(BJ)": {"bonds_to_the_centre": [{"ligand": "OiPr", "count": 4, "distances_Å": {"Si–O": 1.626}, "bond_order": 0.77, "relaxed_force_constant_N_per_m": 497, "ligand's_intrinsic_charge_e": -0.45}], "angles_degrees": {"O–Si–O": [108, 113]}, "centre's_charge_e": {"intrinsic": 1.8, "Bader": 3.27}, "dipole_moment_D": 0.0, "highest_filled_level_eV": -7.96, "orbital_gap_eV": 7.76, "zero_point_energy_kJ_per_mol": 1042.8, "entropy_at_298_K_J_per_mol_K": 653, "strongest_harmonic_infrared_bands_[cm⁻¹,km/mol]": [[1073, 437], [1084, 650], [1152, 444], [1200, 157], [1411, 164]], "atoms_Å": "Si 0.000 0.000 0.000; C -0.275 -3.445 0.808; C -0.420 -2.140 1.561; C -1.358 -2.247 2.743; O -0.934 -1.145 0.678; H 0.123 -4.225 1.461; H 0.401 -3.320 -0.038; H -1.248 -3.770 0.433; H 0.569 -1.827 1.920; H -1.001 -2.995 3.453; H -1.438 -1.289 3.259; H -2.355 -2.538 2.404; C -1.536 1.071 -3.303; C -1.724 0.263 -2.038; C -3.168 0.205 -1.589; O -0.937 0.862 -1.011; H -0.485 1.092 -3.594; H -1.867 2.099 -3.142; H -2.115 0.645 -4.124; H -1.366 -0.760 -2.215; H -3.541 1.213 -1.398; H -3.254 -0.379 -0.672; H -3.792 -0.256 -2.357; C 2.548 -0.691 -2.728; C 2.298 -0.048 -1.382; C 3.516 -0.074 -0.484; O 1.233 -0.751 -0.747; H 3.354 -0.180 -3.257; H 2.830 -1.738 -2.595; H 1.650 -0.654 -3.345; H 1.997 0.996 -1.539; H 3.827 -1.106 -0.307; H 4.347 0.464 -0.945; H 3.288 0.391 0.475; C -0.068 3.317 1.267; C -0.155 1.927 1.860; C 0.339 1.866 3.288; O 0.638 1.034 1.079; H 0.968 3.662 1.276; H -0.426 3.311 0.237; H -0.673 4.020 1.843; H -1.202 1.595 1.832; H -0.245 2.530 3.927; H 1.386 2.173 3.334; H 0.263 0.851 3.679"}}, {"species": "H2O", "name": "water", "formula": "H2O", "smiles": "O", "spin": "singlet"}, {"species": "Si(OH)(OiPr)3", "name": "hydroxytriisopropoxysilane", "formula": "C9H22O4Si", "spin": "singlet", "starts_relaxed": {"by the learned potential": 48, "by DFT, until clearly higher": 2}, "in_PBE0-D3(BJ)": {"bonds_to_the_centre": [{"ligand": "OH", "count": 1, "distances_Å": {"Si–O": 1.635}, "bond_order": 0.78, "relaxed_force_constant_N_per_m": 484, "ligand's_intrinsic_charge_e": -0.46}, {"ligand": "OiPr", "count": 3, "distances_Å": {"Si–O": 1.623}, "bond_order": 0.77, "relaxed_force_constant_N_per_m": 501, "ligand's_intrinsic_charge_e": -0.45}], "angles_degrees": {"O–Si–O": [107, 108, 114]}, "centre's_charge_e": {"intrinsic": 1.81, "Bader": 3.27}, "dipole_moment_D": 0.44, "highest_filled_level_eV": -8.0, "orbital_gap_eV": 7.76, "zero_point_energy_kJ_per_mol": 820.3, "entropy_at_298_K_J_per_mol_K": 588, "strongest_harmonic_infrared_bands_[cm⁻¹,km/mol]": [[855, 164], [1069, 140], [1084, 710], [1152, 304], [3133, 172]], "atoms_Å": "Si 0.000 0.000 0.000; O 0.730 1.002 1.066; H 1.361 0.600 1.662; C -3.499 -0.533 -0.134; C -2.500 -0.260 0.969; C -2.926 -0.838 2.299; O -1.244 -0.840 0.618; H -3.626 -1.610 -0.264; H -3.150 -0.106 -1.075; H -4.470 -0.097 0.108; H -2.378 0.826 1.076; H -3.883 -0.418 2.613; H -2.184 -0.622 3.068; H -3.033 -1.922 2.219; C -0.095 1.672 -3.394; C 0.178 1.872 -1.920; C -0.166 3.266 -1.445; O -0.603 0.925 -1.193; H 0.489 2.372 -3.993; H -1.154 1.835 -3.604; H 0.162 0.656 -3.699; H 1.242 1.685 -1.727; H 0.420 4.013 -1.984; H -1.226 3.468 -1.616; H 0.040 3.365 -0.379; C 0.707 -3.420 -0.629; C 0.836 -2.125 -1.401; C 1.936 -2.168 -2.438; O 1.126 -1.062 -0.493; H 0.476 -4.248 -1.302; H 1.643 -3.643 -0.113; H -0.089 -3.340 0.112; H -0.117 -1.916 -1.904; H 2.000 -1.220 -2.973; H 2.898 -2.355 -1.955; H 1.751 -2.964 -3.162"}}, {"species": "iPrOH", "name": "isopropanol", "formula": "C3H8O", "smiles": "CC(C)O", "spin": "singlet"}], "run_times": ["search over shapes, conformers and spins, with the learned potential OrbMol-v2, 4 runs (3 to 45 atoms): 13 to 447 s each on 4 vCPUs (AMD EPYC).", "PBE0-D3(BJ) relaxations and vibrations, in the DFT code, 2 runs (36 to 45 atoms): 281 to 431 s each on 16 vCPUs (AMD EPYC).", "single points in four functionals, with PBE0's charges and bond orders, in the DFT code, 3 runs (36 to 48 atoms): 162 to 476 s each on 16 vCPUs (AMD EPYC).", "PBE0-D3(BJ) relaxations and vibrations, in the DFT code, 2 runs (3 to 12 atoms): 7 to 21 s each on 4 vCPUs (AMD EPYC).", "single points in four functionals, with PBE0's charges and bond orders, in the DFT code, 2 runs (3 to 12 atoms): 13 to 40 s each on 4 vCPUs (AMD EPYC).", "CCSD(T) in a triple-zeta basis, and MP2 in a quadruple-zeta one, in the DFT code, 2 runs (36 to 45 atoms): 62 to 180 s each on one H200.", "CCSD(T) in a triple-zeta basis, and MP2 in a quadruple-zeta one, in the DFT code (3 atoms): 3 s on 4 vCPUs (AMD EPYC).", "CCSD(T) in a triple-zeta basis, and MP2 in a quadruple-zeta one, in the DFT code (12 atoms): 17 s on 8 vCPUs (AMD EPYC).", "search for the saddle point, with the learned potential OrbMol-v2 (48 atoms): 3,386 s on 4 vCPUs (AMD EPYC).", "PBE0-D3(BJ) saddle search and vibrations, in the DFT code (48 atoms): 689 s on 16 vCPUs (AMD EPYC)."]}